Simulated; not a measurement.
{"formula": "InSb", "space_group": "F-43m", "property": "Mössbauer parameters", "of": {"nucleus": "121Sb"}, "method": {"name": "r²SCAN+rVV10", "program": "dft", "known_error": "In our tests its isomer shifts missed 16 measured ones by 0.5 mm/s on average, and its quadrupole couplings missed 83 measured ones of various elements, three of them Sb's, by 10% in the median."}, "notes": ["The parameters are for atoms at rest.", "The isomer shift is against InSb, from the density at the nucleus by a straight line that is fitted to measured shifts. In our tests that line put InSb itself at +0.47 mm/s, and not at zero. How well it ranks similar crystals hasn't been tested.", "The values leave out spin–orbit coupling.", "The remaining notes are on the crystal's structure and ground state.", "With spin–orbit coupling a gap in r²SCAN+rVV10 is usually too narrow, so it needn't be nearer the real one than the gap without."], "caution": "The crystal's structure or ground state is in some doubt; see the notes after the results.", "structure": {"cell": {"a": 6.522}, "sites": [["In", "4a", 0, 0, 0], ["Sb", "4c", 0.25, 0.25, 0.25]], "relaxed_in": "r²SCAN+rVV10", "starting_structure": "a measured one from the Crystallography Open Database"}, "values": {"sites": {"Sb": {"isomer_shift_mm_per_s": 0.47, "quadrupole_coupling_mm_per_s": 0}}}, "ground_state": {"method": "r²SCAN+rVV10", "program": "dft", "energy_above_hull_meV_per_atom": 0, "magnetic_order": "none"}, "notes_on_the_results": {"notes": ["By Löwdin's projections, Sb's valence shell holds 1.47 s and 3.51 p electrons. These counts move charge from anions to cations, so they compare only between sites with like neighbours, and to about 0.03 electron. In a few test crystals an s electron was worth about −19 mm/s of shift, and a p electron +1.", "The remaining notes are on the crystal's structure and ground state.", "In r²SCAN+rVV10, a gap as narrow as this crystal's is often half the real one, or less."]}, "run_times": {"this_property": ["r²SCAN+rVV10 single point with electric field gradients (2 atoms, 8×8×8 k-mesh): 3 s on 4 vCPUs (AMD EPYC).", "r²SCAN+rVV10 single point (2 atoms, 8×8×8 k-mesh): 4 s on 4 vCPUs (AMD EPYC).", "Together these used 28 vCPU-seconds."]}}